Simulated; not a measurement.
{"formula": "Ba4CaSe5", "space_group": "R-3m", "property": "relaxed structure and formation energy", "method": {"name": "r²SCAN+rVV10", "program": "dft", "known_error": "On compounds with a large volume per atom in our tests, it missed measured formation enthalpies by 0.06 eV per atom and volumes by 1.7% on average. Its competing phases and elements may have used any of our builds. Put on one zero, their energies agreed within 0.13 meV per atom in nine of ten, but about one magnetic run in fifty ended in another state."}, "notes": ["A learned potential took the relaxation's first steps, and DFT finished it. No distortion of lower symmetry was looked for, except any that an order of spins or orbitals brings, so the crystal may be unstable against one.", "The hull is built from a list of measured and predicted phases of these elements, in the same method. Most of those were relaxed by a learned potential and then loosely by DFT, which in a few left the potential's cell as it was.", "A label such as Ba1 counts that element's sites, in the structure's order.", "The formation energy is relative to bcc Ba, fcc Ca and trigonal Se.", "Our list of phases has no other structure of this formula, so none was compared.", "The gap in r²SCAN+rVV10 is typically 20 to 30% too narrow, by our tests."], "structure": {"cell": {"a": 4.571, "c": 56.197}, "sites": [["Ba", "6c", 0, 0, 0.2013], ["Ba", "6c", 0, 0, 0.396], ["Ca", "3a", 0, 0, 0], ["Se", "3b", 0, 0, 0.5], ["Se", "6c", 0, 0, 0.0974], ["Se", "6c", 0, 0, 0.3053]], "relaxed_in": "r²SCAN+rVV10", "before_relaxation": {"source": "a calculated one from the Alexandria database", "space_group": "R-3m", "cell": {"a": 4.626, "c": 56.738}, "sites": [["Ba", "6c", 0, 0, 0.2013], ["Ba", "6c", 0, 0, 0.396], ["Ca", "3a", 0, 0, 0], ["Se", "3b", 0, 0, 0.5], ["Se", "6c", 0, 0, 0.0973], ["Se", "6c", 0, 0, 0.3053]]}}, "values": {"formation_energy_eV_per_atom": -2.356, "energy_above_hull_meV_per_atom": 27, "cohesive_energy_eV_per_atom": 4.82, "band_gap_eV": 2.22, "gap_is_direct": false, "least_direct_gap_eV": 2.57, "density_g_per_cm3": 4.82, "volume_Å3_per_atom": 33.89, "magnetic_order": "none", "dimensions_of_bonding": 3, "is_polar": false, "nearest_neighbours_Å": {"Ca–Se": 3.07, "Ba–Se": 3.28}, "neighbours": {"Ba1": "6 Se at 3.28 Å [BaSe₆ octahedron]", "Ba2": "6 Se at 3.28 Å [BaSe₆ octahedron]", "Ca": "6 Se at 3.07 Å [CaSe₆ octahedron, angles 84 to 96°]", "Se1": "6 Ba at 3.28 Å", "Se2": "6 Ba at 3.28 Å", "Se3": "3 Ca at 3.07 Å and 3 Ba at 3.28 Å"}, "lowest_mixture_of_other_formulas": [{"formula": "BaSe", "space_group": "Fm-3m", "share_of_atoms": 0.8, "formation_energy_eV_per_atom": -2.395, "structure_is_from": "the Materials Project"}, {"formula": "CaSe", "space_group": "Fm-3m", "share_of_atoms": 0.2, "formation_energy_eV_per_atom": -2.337, "structure_is_from": "the Materials Project"}], "energy_above_that_mixture_meV_per_atom": 27}, "notes_on_the_results": {"notes": ["Through its 6 Se, Ba1 shares edges with 12 Ba, and corners with 6 Ba (Ba–Se–Ba 180°). Through its 6 Se, Ba2 shares edges with 9 Ba and 3 Ca, and corners with 3 Ba (Ba–Se–Ba 180°) and 3 Ca. Through its 6 Se, Ca shares edges with 6 Ba and 6 Ca, and corners with 6 Ba.", "The relaxed crystal is itself among the listed phases, one from Alexandria.", "No moments survive from a start with parallel spins.", "The band gap is indirect, from Γ to the zone-boundary point k = (0, 0.5, 1). The least direct gap lies at the zone-boundary point k = (0, 0.5, 1). Here k is in the reciprocal axes of the conventional cell."]}, "run_times": {"relaxation_and_ground_state": ["The learned potential PET-MAD, first guess at the structure, which DFT may not use (10 atoms): 16 s on 4 vCPUs (Intel Xeon).", "r²SCAN+rVV10 single point, 2 runs (10 atoms): 10 s (25 k-points, spin-polarised) and 11 s (128 k-points) on 4 vCPUs (AMD EPYC).", "r²SCAN+rVV10 relaxation (10 atoms, 25 k-points, 5 steps): 12 s on 4 vCPUs (AMD EPYC).", "r²SCAN+rVV10 single point with band energies, 2 runs (10 atoms, 25 k-points): 9 s (bands at 9 k-points) and 15 s (bands at 35 k-points) on 4 vCPUs (AMD EPYC).", "Together these used 4.9 vCPU-minutes."]}}